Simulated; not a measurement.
{"material": "amorphous SiO₂/largely crystalline HfO₂ with an oxide layer of 75% La and 25% Lu", "family": "dipole layers between amorphous silica and largely crystalline hafnia", "design": {"dopant": "Lu", "codopant": "La", "share": 75}, "added_cations_1e14_per_cm2": {"La": 5.44, "Lu": 1.81}, "method": "Learned potentials made this structure. NEP89 quenched the two films, and PET-MAD relaxed them, and then, with every mass set to 25 u, melted the middle of the stack at 5000 K, held it at 3200 K for 4.5 ps, cooled it to 1400 K in 9 ps and then to 100 K, and relaxed it. r²SCAN at 500 eV (PAW, Γ point, dipole correction) then relaxed it for up to 12 steps, towards 0.12 eV/Å. Atoms tagged 0 stayed where the potentials put them, and those tagged 2 moved as one body. The undoped stacks' and crystalline oxides' values were calculated beforehand in the DFT code, with the same PAW files. A threshold shift is the vacuum step of a blank, which is the same stack with a layer of HfO₂, less this stack's.", "check_against_measurements": "This method missed its check: for six elements, differences between mean shifts were 0.32 V off, where 0.25 was allowed and predicting no change gives 0.44. That supports a large change's direction, and not its size. The other quantities are unchecked. No measured shift was compared for Lu.", "limits": "There is no silicon channel, gate metal or fixed charge, and the layer was put at the interface by hand. The potentials have no explicit long-range electrostatics. PET-MAD's energies favour large dipoles more than r²SCAN's do, so it probably exaggerates differences between layers. The slab's free faces can set its gap. The melt's height is fixed by an assumed volume for each oxide, which the added thickness mostly repeats.", "note": "This is one small glass. Its step scatters from glass to glass by 0.6 to 1.2 V, depending on the layer, so only the mean of many is a prediction. A state's shares are as the DFT code divides it among the atoms, and another division would give other shares.", "zero_of_the_shifts": "The blank only adds HfO₂ to HfO₂, which should shift nothing, yet its vacuum step lies 0.26 ± 0.05 V from that of the stack with no layer, for an unknown cause. So the zero of these shifts is unsure by about that much, and those from the blank were mostly more negative than the measured ones.", "threshold_shift_of_all_cells_V": {"mean": -0.518, "standard_error": 0.065, "cells": 128, "mean_from_the_stack_with_no_layer": -0.254}, "r2SCAN": {"vacuum_step_hafnia_less_silica_eV": -1.436, "slab_gap_eV": 4.006, "highest_filled_state_shares": {"Si": 0.01, "O": 0.9, "Hf": 0.02, "La": 0.03, "Lu": 0.04}, "lowest_empty_state_shares": {"Si": 0.0, "O": 0.39, "Hf": 0.61, "La": 0.0, "Lu": 0.0}, "threshold_shift_V": -0.869, "largest_force_left_eV_per_angstrom": 0.116, "dopants": {"La": {"effective_coordination_number": 6.16, "oxygen_bond_angstrom": 2.426, "share_of_its_oxygens_on_Si": 0.58, "share_of_its_oxygens_on_Hf": 0.55}, "Lu": {"effective_coordination_number": 5.61, "oxygen_bond_angstrom": 2.195, "share_of_its_oxygens_on_Si": 0.58, "share_of_its_oxygens_on_Hf": 0.42}}, "Si_O_Si_bridges": 38, "oxygens_on_one_Si": 20, "O_O_bonds": 0}, "structure_from_the_learned_potentials": {"cell_angstrom": [10.5, 10.5, 29.0], "elements": "Si O Si Si Si O O Si O O Si O O O O O Si O Si O O O O Si O Si Si O O O O Si O O O Si Si Si O O O Si Si Si Si O Si O O O O O O Si O O Si O O O O O O O O O Si O O Si O O Hf Hf O O O O Hf O Hf O O O O O O O Hf O O O O Hf Hf O O O Hf Hf O O Hf Hf O O O Hf O O O O O O O Hf Hf O Hf O O O O O O O O Hf O Hf O Hf Hf O O Hf O Hf O Hf O Hf Hf O O O O La O La O O La O O O La Lu La O Lu La O O", "tags": "00010100000110000111010101100011010000111011011010101100001101001110101121222121112211121121222212212221221122112221221111221112121121122122111111111111111111111111", "positions_angstrom": [[4.517, 4.554, 5.994], [3.075, 4.313, 6.687], [4.161, 9.939, 6.011], [2.749, 2.379, 14.196], [8.043, 7.101, 6.077], [4.474, 0.694, 10.002], [4.951, 3.144, 5.338], [3.866, 0.668, 8.492], [1.1, 3.578, 8.354], [8.564, 9.489, 8.443], [5.426, 1.963, 6.355], [3.352, 6.937, 16.266], [1.723, 5.273, 17.597], [9.339, 2.092, 8.082], [1.422, 2.11, 6.247], [8.844, 5.83, 5.48], [1.598, 0.598, 6.828], [1.95, 0.955, 14.428], [5.77, 0.487, 11.009], [5.643, 2.559, 18.188], [9.036, 8.365, 6.139], [3.802, 5.971, 11.503], [6.899, 2.22, 6.92], [9.133, 3.575, 14.226], [2.257, 0.732, 8.306], [5.377, 6.141, 11.036], [8.416, 9.75, 10.042], [7.51, 6.721, 7.574], [4.508, 1.939, 7.708], [8.569, 0.456, 6.186], [0.298, 5.167, 11.971], [9.178, 8.598, 12.646], [5.689, 4.797, 7.101], [6.312, 5.004, 11.622], [2.621, 10.382, 5.792], [6.006, 6.187, 7.873], [9.541, 4.578, 6.196], [8.461, 1.982, 6.701], [3.118, 2.735, 15.761], [6.952, 0.407, 15.285], [9.296, 0.434, 10.613], [9.264, 9.726, 6.975], [0.959, 4.896, 13.376], [3.495, 6.427, 13.04], [1.624, 3.633, 6.801], [9.388, 5.384, 17.67], [5.212, 8.613, 12.802], [5.227, 0.574, 5.54], [5.662, 6.199, 9.442], [0.638, 4.596, 5.937], [8.296, 8.748, 15.678], [5.017, 7.252, 7.152], [5.163, 10.113, 12.275], [7.256, 9.489, 14.643], [9.304, 4.631, 7.829], [4.519, 5.859, 5.003], [5.155, 7.275, 5.526], [0.322, 10.137, 7.02], [4.704, 5.884, 13.948], [6.816, 10.016, 10.224], [6.736, 7.377, 5.142], [1.861, 7.766, 18.19], [4.384, 8.617, 5.105], [4.37, 9.854, 7.651], [8.852, 8.421, 10.982], [9.493, 3.542, 10.232], [1.877, 6.71, 16.874], [8.979, 3.137, 5.679], [3.654, 8.095, 13.096], [10.008, 3.449, 8.714], [2.023, 6.155, 13.644], [8.109, 3.341, 15.452], [3.726, 2.939, 22.477], [2.015, 6.48, 19.92], [8.969, 1.528, 21.991], [3.728, 1.566, 23.951], [1.978, 4.057, 22.174], [2.235, 10.36, 18.776], [0.227, 2.942, 22.472], [7.259, 2.723, 20.391], [3.769, 9.087, 18.13], [3.668, 5.402, 19.854], [5.474, 1.528, 21.991], [3.724, 6.826, 23.922], [3.721, 2.3, 20.321], [0.211, 7.949, 20.25], [7.206, 0.221, 20.202], [1.981, 9.313, 22.163], [5.451, 6.567, 19.692], [8.781, 10.407, 18.286], [7.226, 4.387, 23.995], [0.299, 5.36, 19.85], [3.723, 4.384, 23.997], [0.229, 8.197, 22.443], [5.474, 5.535, 23.561], [8.974, 4.054, 22.18], [0.444, 10.068, 16.692], [3.732, 9.623, 23.981], [8.979, 0.272, 23.569], [0.158, 9.346, 18.588], [5.474, 4.054, 22.185], [0.228, 4.387, 23.99], [7.229, 8.193, 22.447], [9.1, 6.977, 16.222], [0.225, 6.826, 23.915], [5.472, 6.782, 21.969], [1.93, 2.582, 18.38], [9.089, 6.475, 19.736], [5.483, 9.311, 22.166], [1.978, 6.786, 21.965], [3.3, 9.805, 16.393], [8.035, 9.66, 13.205], [7.223, 1.569, 23.952], [0.23, 9.624, 23.981], [0.228, 1.568, 23.942], [8.874, 1.418, 19.893], [3.73, 8.194, 22.444], [7.223, 6.827, 23.923], [5.612, 1.576, 19.885], [5.386, 4.357, 15.816], [0.129, 9.156, 13.024], [8.959, 2.616, 18.272], [8.97, 6.783, 21.966], [7.233, 9.624, 23.986], [0.306, 2.617, 16.511], [3.738, 7.973, 20.143], [5.605, 8.023, 18.012], [1.978, 5.535, 23.554], [9.048, 7.87, 18.146], [7.223, 2.94, 22.478], [0.184, 2.714, 20.265], [5.336, 6.301, 15.899], [8.976, 5.534, 23.556], [5.936, 8.511, 14.296], [7.198, 8.014, 20.246], [5.481, 0.272, 23.57], [1.982, 1.53, 21.989], [0.18, 3.747, 18.162], [8.978, 9.312, 22.164], [1.982, 0.272, 23.567], [7.301, 5.565, 19.649], [1.83, 1.43, 19.985], [7.076, 9.334, 18.779], [0.093, 0.207, 20.038], [10.246, 4.772, 14.53], [4.062, 2.309, 13.297], [8.907, 7.124, 13.247], [1.784, 9.141, 14.483], [5.825, 7.59, 11.705], [7.248, 4.141, 17.566], [1.812, 3.545, 13.536], [0.662, 7.201, 15.932], [8.733, 5.727, 11.347], [6.586, 1.764, 11.599], [5.314, 5.627, 17.902], [7.328, 6.207, 15.965], [3.811, 3.846, 17.725], [8.763, 2.078, 11.687], [9.099, 1.09, 16.043], [9.621, 2.098, 13.736], [1.993, 1.129, 16.662], [5.87, 3.534, 13.552], [8.252, 4.005, 12.914], [5.187, 10.372, 18.788]]}, "structure_after_r2SCAN": {"cell_angstrom": [10.5, 10.5, 29.0], "elements": "Si O Si Si Si O O Si O O Si O O O O O Si O Si O O O O Si O Si Si O O O O Si O O O Si Si Si O O O Si Si Si Si O Si O O O O O O Si O O Si O O O O O O O O O Si O O Si O O Hf Hf O O O O Hf O Hf O O O O O O O Hf O O O O Hf Hf O O O Hf Hf O O Hf Hf O O O Hf O O O O O O O Hf Hf O Hf O O O O O O O O Hf O Hf O Hf Hf O O Hf O Hf O Hf O Hf Hf O O O O La O La O O La O O O La Lu La O Lu La O O", "tags": "00010100000110000111010101100011010000111011011010101100001101001110101121222121112211121121222212212221221122112221221111221112121121122122111111111111111111111111", "positions_angstrom": [[4.517, 4.554, 5.994], [3.075, 4.313, 6.687], [4.161, 9.939, 6.011], [2.662, 2.536, 13.678], [8.043, 7.101, 6.077], [4.434, 0.728, 9.994], [4.951, 3.144, 5.338], [3.866, 0.668, 8.492], [1.1, 3.578, 8.354], [8.564, 9.489, 8.443], [5.426, 1.963, 6.355], [3.279, 7.249, 15.946], [1.692, 5.438, 17.177], [9.339, 2.092, 8.082], [1.422, 2.11, 6.247], [8.844, 5.83, 5.48], [1.598, 0.598, 6.828], [1.924, 1.098, 13.949], [5.746, 0.526, 10.956], [5.575, 2.656, 17.754], [9.036, 8.365, 6.139], [3.746, 5.996, 11.32], [6.899, 2.22, 6.92], [9.143, 3.647, 14.024], [2.257, 0.732, 8.306], [5.341, 6.161, 10.994], [8.352, 9.726, 10.032], [7.51, 6.721, 7.574], [4.508, 1.939, 7.708], [8.569, 0.456, 6.186], [0.208, 5.581, 11.734], [9.03, 8.692, 12.668], [5.689, 4.797, 7.101], [6.278, 5.043, 11.601], [2.621, 10.382, 5.792], [6.006, 6.187, 7.873], [9.541, 4.578, 6.196], [8.461, 1.982, 6.701], [2.993, 2.978, 15.234], [6.672, 0.679, 14.991], [9.281, 0.372, 10.588], [9.264, 9.726, 6.975], [0.893, 5.015, 13.047], [3.436, 6.477, 12.848], [1.624, 3.633, 6.801], [9.36, 5.558, 17.233], [5.11, 8.652, 12.666], [5.227, 0.574, 5.54], [5.726, 6.196, 9.43], [0.638, 4.596, 5.937], [7.918, 9.023, 15.692], [5.017, 7.252, 7.152], [5.127, 10.172, 12.216], [6.982, 9.7, 14.524], [9.304, 4.631, 7.829], [4.519, 5.859, 5.003], [5.155, 7.275, 5.526], [0.322, 10.137, 7.02], [4.676, 6.032, 13.741], [6.758, 10.029, 10.156], [6.736, 7.377, 5.142], [1.75, 7.936, 17.801], [4.384, 8.617, 5.105], [4.37, 9.854, 7.651], [8.688, 8.384, 11.03], [9.498, 3.579, 10.216], [1.792, 6.892, 16.488], [8.979, 3.137, 5.679], [3.542, 8.15, 12.821], [10.008, 3.449, 8.714], [2.006, 6.155, 13.483], [8.033, 3.47, 15.176], [3.654, 3.112, 22.034], [1.961, 6.626, 19.502], [8.898, 1.701, 21.549], [3.656, 1.74, 23.509], [1.907, 4.23, 21.732], [2.197, 10.5, 18.358], [0.156, 3.116, 22.03], [7.176, 2.866, 19.946], [3.703, 9.225, 17.643], [3.591, 5.553, 19.515], [5.403, 1.702, 21.548], [3.652, 7.0, 23.48], [3.658, 2.442, 19.867], [0.15, 8.116, 19.85], [7.151, 0.355, 19.702], [1.91, 9.487, 21.72], [5.383, 6.752, 19.317], [8.776, 10.565, 17.909], [7.155, 4.56, 23.553], [0.253, 5.516, 19.435], [3.651, 4.558, 23.554], [0.158, 8.37, 22.0], [5.403, 5.708, 23.118], [8.903, 4.227, 21.738], [0.387, 10.228, 16.26], [3.661, 9.796, 23.538], [8.908, 0.446, 23.126], [0.12, 9.5, 18.179], [5.403, 4.228, 21.742], [0.157, 4.56, 23.547], [7.158, 8.367, 22.005], [8.981, 7.196, 15.724], [0.154, 7.0, 23.472], [5.4, 6.955, 21.526], [1.837, 2.725, 17.916], [9.069, 6.646, 19.293], [5.412, 9.485, 21.723], [1.907, 6.96, 21.522], [3.257, 10.057, 15.959], [7.869, 9.765, 13.137], [7.152, 1.742, 23.51], [0.159, 9.798, 23.538], [0.157, 1.741, 23.5], [8.815, 1.553, 19.474], [3.659, 8.368, 22.002], [7.152, 7.0, 23.481], [5.547, 1.671, 19.433], [5.335, 4.528, 15.573], [-0.03, 9.299, 12.893], [8.908, 2.762, 17.868], [8.899, 6.956, 21.523], [7.162, 9.797, 23.544], [0.192, 2.784, 16.066], [3.69, 8.136, 19.695], [5.542, 8.137, 17.467], [1.906, 5.708, 23.111], [9.031, 8.044, 17.763], [7.152, 3.114, 22.035], [0.131, 2.882, 19.843], [5.291, 6.532, 15.674], [8.904, 5.708, 23.113], [5.755, 8.594, 14.196], [7.056, 8.211, 19.791], [5.41, 0.446, 23.127], [1.911, 1.704, 21.547], [0.101, 3.914, 17.722], [8.907, 9.485, 21.721], [1.91, 0.446, 23.124], [7.262, 5.771, 19.27], [1.772, 1.588, 19.538], [7.04, 9.446, 18.248], [0.057, 0.369, 19.632], [10.257, 4.836, 14.241], [4.005, 2.513, 12.822], [8.815, 7.329, 13.537], [1.77, 9.288, 14.167], [5.789, 7.633, 11.611], [7.181, 4.319, 17.284], [1.646, 3.599, 12.928], [0.584, 7.372, 15.546], [8.608, 5.768, 11.156], [6.59, 1.79, 11.498], [5.202, 5.762, 17.602], [7.253, 6.334, 15.71], [3.747, 3.967, 17.319], [8.738, 2.07, 11.577], [8.962, 1.204, 15.765], [9.575, 2.137, 13.568], [1.907, 1.334, 16.185], [5.856, 3.528, 13.49], [8.29, 4.065, 12.693], [5.142, 10.46, 18.328]]}, "run_times": ["melt and quench of 2 cells with the learned potential PET-MAD, 64 runs (164 atoms): 2,238 to 6,788 s each on 4 vCPUs (AMD EPYC, Intel Xeon).", "r²SCAN relaxation, 128 runs (164 atoms): 142 to 1,430 s each on 16 vCPUs (AMD EPYC, Intel Xeon).", "HSE06 single point, 4 runs (164 atoms): 454 to 847 s each on 16 vCPUs (AMD EPYC, Intel Xeon)."]}